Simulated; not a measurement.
{"formula": "Ba(AsF6)2", "space_group": "P1", "property": "point defect", "of": {"defect": "O on F's site", "site": ["F", "1a", 0.0508, 0.512, 0.9065]}, "method": {"name": "r²SCAN+rVV10 supercell at one k-point, searched from several starting structures in PBEsol, corrected for its size, and set against HSE06's band edges", "program": "VASP 6.6.1, with our DFT code for the band edges and the permittivity, and pydefect 0.10.1 for the correction", "known_error": "Twenty-four acceptors' levels were 0.26 eV from measured ones on average, and mostly too deep; formation energies were 0.5 eV off for Schottky and Frenkel pairs, nearly all in halides, and a like calculation of neutral oxygen vacancies was 0.8 eV off."}, "notes": ["Each charge's spin was chosen at a k-point that splits degenerate levels, and in PBEsol unless another came close there, so a higher one may be the true one. Only the nearest neighbours are listed, so longer bonds may be left out.", "The remaining notes are on the crystal's structure and ground state.", "The gap of a halide in r²SCAN+rVV10 is typically 25 to 35% too narrow, by our tests."], "caution": "Some of these results are doubtful; see the notes after them.", "values": {"stable_charges": null, "transition_levels": null, "formation_energy_with_fermi_level_at_valence_band_top_eV": null, "formation_energy_with_fermi_level_in_mid_gap_eV": null}, "structure": {"cell": {"a": 4.907, "b": 5.307, "c": 9.556, "alpha": 76.6, "beta": 74.54, "gamma": 62.52}, "sites": [["Ba", "1a", 0, 0, 0], ["As", "1a", 0.4859, 0.5433, 0.2646], ["As", "1a", 0.9002, 0.6747, 0.7371], ["F", "1a", 0.0508, 0.512, 0.9065], ["F", "1a", 0.1001, 0.8836, 0.7138], ["F", "1a", 0.0845, 0.7476, 0.2861], ["F", "1a", 0.2105, 0.407, 0.652], ["F", "1a", 0.4546, 0.4612, 0.0965], ["F", "1a", 0.4509, 0.2412, 0.3538], ["F", "1a", 0.5191, 0.8523, 0.1496], ["F", "1a", 0.5228, 0.6446, 0.4104], ["F", "1a", 0.5892, 0.9331, 0.8489], ["F", "1a", 0.6913, 0.4653, 0.7942], ["F", "1a", 0.7356, 0.8453, 0.5885], ["F", "1a", 0.8889, 0.3548, 0.2093]], "relaxed_in": "r²SCAN+rVV10", "starting_structure": "a guess, made by putting other elements into another crystal's structure, and relaxing or resizing it with learned potentials"}, "ground_state": {"method": "r²SCAN+rVV10", "program": "our DFT code", "energy_above_hull_meV_per_atom": 0, "magnetic_order": "none"}, "notes_on_the_results": {"notes": ["Charges from +1 to −1 were calculated, in a supercell of 60 atoms whose images lie 9.8 Å apart. There, at one mean-value k-point, away from Γ, VASP relaxed twelve defect structures with PBEsol, and then, with r²SCAN+rVV10, the best at each charge that the defect held. A relaxation stops, often at its first step in the second functional, once it is predicted to gain under 4 meV more in the first or 8 meV in the second, and that gain is counted. One that runs out of steps may have up to 50 meV left. The size correction (after Kumagai and Oba) uses a static permittivity of 3.8 to 4.9 by axis. Of three sites it is on the one that is lowest at a charge of −1, by 0.09 and 0.83 eV in PBEsol. Its other charges were started only there, and on another site its levels may differ. Of the twelve sites that F has, only three were calculated.", "The band edges are HSE06's, by our DFT code, 8.1 eV apart. Aligned by the mean electrostatic potential, HSE06's valence-band top lies 1.18 eV below r²SCAN+rVV10's, and its conduction-band bottom 0.56 eV above r²SCAN+rVV10's, whose gap is 6.32 eV with the supercell's settings. Unless it is said below, a deep level stays put while those edges move, so its depth changes by that edge's shift.", "The defect's levels aren't settled, since at a charge of +1 the whole cell rearranged. Started from the same rearrangement, the perfect supercell gains nothing that matters in PBEsol, so the rearrangement is the defect's own, and reaches too far for this cell.", "The study goes on without counting those runs of the defect, so none of the numbers below is settled. As the Fermi level rises through the gap, the defect's charge goes from +1 to 0, then −1. (+1/0) lies 1.39 eV above the valence-band top and 6.66 eV below the conduction-band bottom. (0/−1) lies 4.28 eV above the valence-band top and 3.78 eV below the conduction-band bottom. A missing state could only deepen the acceptor level.", "At a charge of −1, it has 1 As at 1.70 Å and 1 Ba at 2.58 Å, where F had 1 As at 1.82 Å and 1 Ba at 2.76 Å. At a charge of 0, with one unpaired electron and 87% of the atoms' spin on one O, it has 1 As at 1.82 Å, where F had 1 As at 1.82 Å. At a charge of +1, with two unpaired electrons and 78% of the atoms' spin on one O, it has 1 As at 1.99 Å and 2 F at 2.18 to 2.27 Å, where F had 1 As at 1.82 Å and 1 F at 2.42 Å, and lies 0.5 Å off the site.", "Formation energy, not settled: 2.14 eV with the Fermi level in mid-gap (0.75 eV at the valence-band top and −1.63 eV at the conduction-band bottom), under the conditions of growth that favour the defect most, with chemical potentials, counted from the elements at 0 K, of −1.10 eV for O and −2.36 eV for F, in equilibrium with O₂ gas at 1000 K and 1 bar, solid Ba(AsF₆)F (structure by analogy) and solid Ba(AsF₃)(AsF₆)₂ (structure by analogy). Where the energy is below zero, the defect would form until it had moved the Fermi level.", "At a charge of −1 the defect can capture a hole from the valence-band top, which frees 4.28 eV. Its luminescence isn't settled, since its levels aren't, so these numbers are only for information. The atoms then move, by 4.5 amu^½ Å in mass-weighted distance, and give 1.69 eV to phonons, so the emission peaks at 2.58 eV. Of that relaxation, 0.55 eV is the correction for the cell's size, mostly for the ions' polarisation beyond it. The motion and its forces are only those within the cell. By the forces that set off that motion, the phonons' mean energy is 48 meV, and so the Huang–Rhys factor is 35. That makes the band 0.67 eV wide at half its height in the cold, and 0.79 eV at 300 K. The two states' parabolas cross 0.98 eV up, which is the classical barrier to capture without light. Any error in HSE06's gap passes into these energies.", "At a charge of +1 at least one starting structure didn't settle, or rearranged the whole cell, and is left out.", "These further numbers aren't settled. Another state at a charge of +1 isn't counted, since the whole cell rearranged. If it is counted, then by r²SCAN+rVV10's own states, at +1, 0 and −1, (+1/0) lies 1.74 eV above the valence-band top."]}, "run_times": {"this_property": ["Our DFT code, r²SCAN single point (15 atoms, 60 k-points): 22 s on 4 vCPUs (AMD EPYC).", "Our DFT code, r²SCAN single point (15 atoms, 192 k-points): 12 s on 16 vCPUs (AMD EPYC).", "Our DFT code, r²SCAN single point with band energies, 2 runs (15 atoms, 60 k-points): 9 s (bands at 52 k-points) and 17 s (bands at 176 k-points) on 16 vCPUs (AMD EPYC).", "Our DFT code, HSE06 single point with band energies (15 atoms, 24 k-points, bands at 2 k-points): 84 s on 16 vCPUs (AMD EPYC).", "Our DFT code, r²SCAN single point with band energies (15 atoms, 96 k-points, bands at 4 k-points): 11 s on 16 vCPUs (AMD EPYC).", "Our DFT code, r²SCAN DFPT Γ-point phonons, permittivity and Born charges with their ground state (15 atoms, 60 k-points, further k-points of its own for the field's response): 45 s on 16 vCPUs (AMD EPYC).", "pydefect, finite-size charge corrections, 13 runs: 2 to 3 s each on 4 vCPUs, summing to 29 s.", "Its runs, timed or not, include those on the perfect crystal, and any on an element, but not those behind its hull of competing phases."]}}